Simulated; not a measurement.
{"formula": "AgSnO(PO4)", "space_group": "C2/c", "property": "point defect", "of": {"defect": "Ag vacancy"}, "method": {"name": "r²SCAN supercell at one k-point, searched from several starting structures in PBEsol, corrected for its size, and set against HSE06's band edges", "program": "VASP 6.6.1, with our DFT code for the band edges and the permittivity, and pydefect 0.10.1 for the correction", "known_error": "This sort of defect wasn't checked systematically, but donors' levels deeper than 0.1 eV were 0.4 eV from measured ones on average, and anion vacancies' 0.6 eV, and localised holes were up to 0.8 eV too deep; formation energies were 0.5 eV off for Schottky and Frenkel pairs, nearly all in halides, and a like calculation of neutral oxygen vacancies was 0.8 eV off."}, "notes": ["Charges from +1 to −1 were calculated, in a supercell of 80 atoms whose images lie 10.3 Å apart. There, at one mean-value k-point, away from Γ, VASP relaxed six defect structures with PBEsol, and then, with r²SCAN, the best at each charge that the defect held. A relaxation stops, often at its first step in the second functional, once it is predicted to gain under 4 meV more in the first or 8 meV in the second, and that gain is counted. One that runs out of steps may have up to 50 meV left. The size correction (after Kumagai and Oba) uses a static permittivity of 8.1 to 11.5 by axis.", "The remaining notes are on the crystal's structure and ground state.", "r²SCAN puts Cu's and Ag's filled d levels too high, so such a compound's gap is typically 0.8 to 1.5 eV too narrow, and can close."], "caution": "Some of these results are doubtful; see the notes after them.", "structure": {"cell": {"a": 6.944, "b": 8.795, "c": 7.253, "beta": 116.1}, "sites": [["Ag", "4e", 0, 0.3363, 0.25], ["Sn", "4a", 0, 0, 0], ["P", "4e", 0, 0.6818, 0.25], ["O", "4e", 0, 0.0827, 0.25], ["O", "8f", 0.0905, 0.2173, 0.6317], ["O", "8f", 0.1779, 0.4233, 0.9006]], "relaxed_in": "r²SCAN", "starting_structure": "a calculated one from the Alexandria database"}, "values": {"host_band_gap_eV": 3.19, "stable_charges": [0, -1], "further_charges_may_be_stable": true, "transition_levels": [{"charges": "0/-1", "above_valence_band_eV": 1.28, "below_conduction_band_eV": 1.91, "kind": "hole localised at the defect"}], "formation_energy_with_fermi_level_at_valence_band_top_eV": {"0": 0.6, "-1": 1.88}, "formation_energy_with_fermi_level_in_mid_gap_eV": 0.28, "growth_for_these_energies": {"chemical_potentials_from_elements_at_0_K_eV": {"Ag": 0.0}, "in_equilibrium_with": ["the phases into which the crystal would decompose, in its place", "elemental Ag", "solid SnO₂ from the Materials Project", "solid Ag₃PO₄ (structure by analogy)", "solid AgSn₂(PO₄)₃ (structure by analogy)"]}, "unpaired_electrons": {"0": 1, "-1": 0}, "capture_of_a_carrier": {"charge_before": 0, "captures": "electron", "zero_phonon_line_eV": 1.91, "relaxation_energy_eV": 0.97, "mean_phonon_energy_meV": 63, "huang_rhys_factor": 15.4, "classical_barrier_to_nonradiative_capture_eV": 0.23, "emission_peak_if_radiative_eV": 0.94, "emission_width_at_300_K_eV": 0.63}}, "ground_state": {"method": "r²SCAN", "program": "our DFT code", "energy_above_hull_meV_per_atom": 30, "magnetic_order": "none"}, "notes_on_the_results": {"notes": ["Aligned by the mean electrostatic potential, HSE06's valence-band top lies 0.94 eV below r²SCAN's, and its conduction-band bottom 0.35 eV above r²SCAN's, whose gap is 1.91 eV with the supercell's settings. These values leave out spin–orbit coupling, which narrows the ground state's gap by 0.06 eV. Unless it is said below, a deep level stays put while those edges move, so its depth changes by that edge's shift.", "At the level (0/−1) the hole is localised on a single Ag (one with 5 O neighbours). Its energy is taken from the orbital that it empties, in the distorted cell with that orbital filled, since r²SCAN would spread it out, and moves with the valence-band top from r²SCAN to HSE06. It isn't known whether the defect can turn positive, since no starting structure put a second hole into the first one's distortion.", "At a charge of −1, its 5 nearest O (at first 2.23 to 2.63 Å away) move by under 0.05 Å on average. At a charge of 0 the defect has the localised hole. 74% of its orbital is on one Ag, with 8% on one O nearby. The Ag's 5 bonds to O, of 2.23 to 2.63 Å, change by between −0.30 and +0.24 Å. The Ag moves 0.32 Å relative to those neighbours.", "By these energies the crystal can't form from O₂ at 1000 K and 1 bar (−1.10 eV for O), so, of the growths that its competing phases allow, the one that needs the least of that gas is taken, whether or not it is the best. These energies put the crystal 30 meV per atom above its competing phases of other formulas, so it is taken as level with them, which narrows the chemical potentials' range or fixes them.", "At a charge of 0 the defect can capture an electron from the conduction-band bottom, which frees 1.91 eV. The atoms then move, by 4.0 amu^½ Å in mass-weighted distance, and give 0.97 eV to phonons, so the emission peaks at 0.94 eV. Of that relaxation, 0.30 eV is the correction for the cell's size, mostly for the ions' polarisation beyond it. The motion and its forces are only those within the cell. By the forces that set off that motion, the phonons' mean energy is 63 meV, and so the Huang–Rhys factor is 15. That makes the band 0.58 eV wide at half its height in the cold, and 0.63 eV at 300 K. The two states' parabolas cross 0.23 eV up, which is the classical barrier to capture without light. Any error in HSE06's gap passes into these energies. Stiff modes rule the phonons' mean energy, so the Huang–Rhys factor is a lower bound. In our tests in GaN, this method's emission peaks were 0.15 to 0.9 eV too low.", "By this method a hole also traps itself in the perfect crystal, by 0.87 eV, so no more than the rest of its depth binds it to the defect.", "With the Fermi level less than 1.32 eV below the conduction-band bottom its energy is below zero, so it would form until it had pushed the Fermi level back.", "HSE06 often makes so wide a gap too narrow, by a few tenths of an eV or, in the widest, by over 2 eV, so levels may lie further from one edge or both than is given, and one just inside the true gap may be missed. The edges' error also passes into the formation energies of charged states, and of those with a shallow or localised carrier."]}, "run_times": {"this_property": ["Our DFT code, r²SCAN single point (16 atoms, 48 k-points): 16 s on 4 vCPUs (Intel Xeon).", "Our DFT code, HSE06 single point with band energies (16 atoms, 48 k-points, bands at 2 k-points): 29 s on 16 vCPUs (AMD EPYC).", "Our DFT code, r²SCAN single point with band energies (16 atoms, 100 k-points, bands at 4 k-points): 20 s on 4 vCPUs (Intel Xeon).", "Our DFT code, r²SCAN DFPT Γ-point phonons, permittivity and Born charges with their ground state (16 atoms, 84 k-points, further k-points of its own for the field's response): 1.9 min on 16 vCPUs (Intel Xeon).", "pydefect, finite-size charge corrections, 11 runs: 2 to 3 s each on 4 vCPUs (AMD EPYC), summing to 27 s.", "Its runs, timed or not, include those on the perfect crystal, and any on an element, but not those behind its hull of competing phases."]}}